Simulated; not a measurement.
{"formula": "Mg5Pd6Sb", "space_group": "Cmmm", "property": "Bader charges", "method": {"name": "r²SCAN, with Bader's analysis of the density", "program": "our DFT code", "known_error": "In our tests on over 100 crystals, our DFT code's and VASP's mean charges of an element differed by 0.01 e in the median, and by about 0.3 e at most, in perchlorates, where our DFT code's match a calculation with all the electrons."}, "notes": ["Sites are numbered by element in the order of the structure's list, and are given only where an element's atoms differ by 0.05 e or more.", "A Bader charge is not an oxidation state: in a salt it's usually smaller, and in an alloy it also counts how the atoms share the space.", "Our own script averages the atoms' charges, and gives any maximum of the density on a bond between two like atoms of a non-metal or metalloid to those atoms.", "Electrons between the atoms, as in an electride, count as an atom's unless the density has a maximum there.", "The values leave out spin–orbit coupling."], "structure": {"cell": {"a": 4.529, "b": 13.622, "c": 6.287}, "sites": [["Mg", "2a", 0, 0, 0], ["Mg", "4i", 0, 0.3319, 0], ["Mg", "4j", 0, 0.3305, 0.5], ["Pd", "4l", 0, 0.5, 0.2471], ["Pd", "8n", 0, 0.1667, 0.2508], ["Sb", "2d", 0, 0, 0.5]], "relaxed_in": "r²SCAN", "starting_structure": "a calculated one from the Alexandria database"}, "values": {"mean_charges_e": {"Mg": 1.59, "Pd": -1.34, "Sb": 0.1}, "charges_of_unlike_sites_e": {"Pd1": -1.2, "Pd2": -1.42}, "mean_basin_volumes_Å3": {"Mg": 5.6, "Pd": 24.3, "Sb": 20.1}}, "ground_state": {"method": "r²SCAN", "program": "our DFT code", "energy_above_hull_meV_per_atom": 7, "magnetic_order": "none"}, "notes_on_the_results": {"notes": ["The remaining notes are on the crystal's structure and ground state.", "The crystal's relaxation began in space group P2/m with 12 atoms in the primitive cell, and ended within 0.03 Å of the higher symmetry of space group Cmmm."]}, "run_times": {"this_property": ["Our DFT code, r²SCAN single point with Bader charges (12 atoms, 480 k-points): 20 s on 16 vCPUs (AMD EPYC)."]}}